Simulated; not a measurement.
{"formula": "CdCr2S4", "space_group": "Fd-3m", "property": "each d shell's own U and V, and the gap and moments with them", "method": {"name": "linear response for U and V in r²SCAN, starting from the crystal as relaxed in r²SCAN", "program": "dft", "settings": {"element": "Cr"}, "run_in": "r²SCAN+U+V", "as_run": ["The DFT code calculated U and V by linear response in r²SCAN, from small finite shifts of the levels, in the ground state's magnetic order and with no atom moved, and repeated that until they were self-consistent."], "by_quantity": ["band gap, spin moment of Cr: r²SCAN with its own U and V"], "in_general": "U, the repulsion within a d shell, and V, that with the ligands' p shells, come from their occupations' response to shifted levels, self-consistently in r²SCAN, on the ground state's structure and magnetic order. A U belongs to its functional and orbitals, here the 2+ ions'. Gaps missed measured ones by 0.4 eV on average in chlorides, bromides and chalcogenides, and 1 in oxides. MnF₂'s is over 3 eV too narrow. The DFT code calculates the states, their responses and each U and V. Our own scripts take means, gaps and orbitals' shares from its outputs, and the middle of any V that it gives only as a range.", "caveats": ["U and V are calculated, but the orbitals on which they act were chosen here partly for giving gaps nearer to some measured ones, perhaps including this crystal's."]}, "notes": ["The DFT code calculated U and V by linear response in r²SCAN, from small finite shifts of the levels, in the ground state's magnetic order and with no atom moved, and repeated that until they were self-consistent."], "values": {"mean_U_by_linear_response_in_r²SCAN_in_eV": 5.83, "mean_V_to_the_ligands_by_linear_response_in_r²SCAN_in_eV": 0.43, "band_gap_by_r²SCAN+U+V_in_eV": 1.47, "band_gap_by_r²SCAN+U_with_its_own_U_and_no_V_in_eV": 1.26, "largest_moment_of_an_atom_by_r²SCAN+U+V_in_μB": 3.08}, "structure": {"origin_choice": 2, "cell": {"a": 10.284}, "sites": [["Cd", "8a", 0.125, 0.125, 0.125], ["Cr", "16d", 0.5, 0.5, 0.5], ["S", "32e", 0.2652, 0.2652, 0.2652]], "relaxed_in": "r²SCAN", "starting_structure": "a measured one from the Crystallography Open Database"}, "notes_on_the_results": {"notes": ["U: Cr 5.83 eV. V: Cr–S 0.43 eV at 2.43 Å.", "Raising the d levels of one Cr atom drives electrons out of its shell at 0.271 per eV with the potential held, and at 0.108 once the other electrons have responded. U is roughly the difference of those two rates' reciprocals.", "Occupations of the natural d orbitals, out of 1: Cr, 4.24 electrons, majority 0.99 × 3, 0.43 × 2 and minority 0.17 × 2, 0.02 × 3.", "Band gap: U and V give 1.47 eV, the same U alone gives 1.26 eV, and plain r²SCAN gives 1.31 eV.", "Moments within atomic spheres, with U and V, with the same U alone and with neither, in turn: Cr 3.08, 3.12 and 2.81 μB.", "Within 0.3 eV of the k-mesh's band edges, the valence band is 96% S p, and the conduction band 59% Cr d, 25% S p and 16% other orbitals. Here d is counted on the 2+ ions' orbitals, and the other orbitals are all the rest, such as s bands and the other cations' empty shells.", "The valence band's top has the majority spin, by 0.23 eV, and the conduction band's bottom has the majority spin, by 0.74 eV."]}, "run_times": {"this_calculation": ["r²SCAN+U+V self-consistent Hubbard parameters by finite-difference linear response in the cell and a supercell, with ground states and bands (112 atoms, 1 k-point, spin-polarised): 7.5 min on 60 vCPUs (AMD EPYC)."]}}